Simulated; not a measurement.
{"formula": "GaGeF5", "space_group": "Immm", "property": "Bader charges", "method": {"name": "r²SCAN, with Bader's analysis of the density", "program": "our DFT code", "known_error": "In our tests on over 100 crystals, our DFT code's and VASP's mean charges of an element differed by 0.01 e in the median, and by about 0.3 e at most, in perchlorates, where our DFT code's match a calculation with all the electrons."}, "notes": ["A Bader charge is not an oxidation state: in a salt it's usually smaller, and in an alloy it also counts how the atoms share the space.", "Our own script averages the atoms' charges, and gives any maximum of the density on a bond between two like atoms of a non-metal or metalloid to those atoms.", "The remaining notes are on the crystal's structure and ground state.", "The gap of a halide in r²SCAN is typically 25 to 35% too narrow, by our tests."], "structure": {"cell": {"a": 3.815, "b": 6.523, "c": 7.962}, "sites": [["Ga", "2a", 0, 0, 0], ["Ge", "2c", 0.5, 0.5, 0], ["F", "2b", 0, 0.5, 0.5], ["F", "4g", 0, 0.2915, 0], ["F", "4i", 0, 0, 0.2342]], "relaxed_in": "r²SCAN", "starting_structure": "a calculated one from the Alexandria database"}, "values": {"mean_charges_e": {"Ga": 2.22, "Ge": 1.62, "F": -0.77}, "mean_basin_volumes_Å3": {"Ga": 6.4, "Ge": 14.8, "F": 15.5}}, "ground_state": {"method": "r²SCAN", "program": "our DFT code", "energy_above_hull_meV_per_atom": 119, "magnetic_order": "none"}, "run_times": {"this_property": ["Our DFT code, r²SCAN single point with Bader charges (7 atoms, 360 k-points): 9 s on 4 vCPUs (AMD EPYC)."]}}